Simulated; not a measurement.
{"formula": "Na2MoO2F4", "space_group": "P2_1/c", "property": "refractive index and optical absorption", "method": {"name": "r²SCAN by independent particles, moved to HSE06's gap, without excitons, local fields, phonons or spin–orbit coupling", "program": "dft", "known_error": "In our tests on 54 crystals with direct gaps over 1.2 eV, it missed the refractive index measured below the gap by 3% on average, while Abbe numbers were about a quarter too high, and absorption near the edge was often only half the measured."}, "notes": ["The onsets share the error of HSE06's gap. In our tests on 35 oxides of early transition metals to which it gave over 4 eV, HSE06's gap was always wider than the measured one, mostly an edge of absorption, by 1.0 eV on average.", "Coordinates of k are in the reciprocal axes of the conventional cell.", "The remaining notes are on the crystal's structure and ground state.", "In a wide-gap oxide of Ti, V, Nb, Ta, Mo or W, the gap in r²SCAN is typically 0 to 15% below the measured edge of absorption, by our tests."], "structure": {"cell": {"a": 5.483, "b": 5.68, "c": 16.327, "beta": 91.35}, "sites": [["Na", "4e", 0.2276, 0.2233, 0.119], ["Na", "4e", 0.2399, 0.7205, 0.7492], ["Mo", "4e", 0.2783, 0.2219, 0.3824], ["O", "4e", 0.1685, 0.2368, 0.4785], ["O", "4e", 0.4503, 0.6309, 0.6108], ["F", "4e", 0.0159, 0.5339, 0.1644], ["F", "4e", 0.0863, 0.0169, 0.8374], ["F", "4e", 0.3554, 0.172, 0.2563], ["F", "4e", 0.409, 0.5917, 0.8879]], "relaxed_in": "r²SCAN", "starting_structure": "a calculated one from the Materials Cloud three-dimensional crystals database, as copied in the data set Massive Atomic Diversity"}, "values": {"refractive_index_at_long_wavelengths": 1.62, "electronic_permittivity": 2.63, "refractive_index_at_589_nm": 1.65, "refractive_index_at_589_nm_by_polarisation": {"along b": 1.56, "at 41° from c": 1.6, "at 39° from a": 1.76}, "birefringence_at_long_wavelengths": 0.183, "birefringence_at_589_nm": 0.2, "abbe_number": 35, "onset_of_direct_absorption_at_1_per_μm_eV": 5.38, "onset_above_band_gap_eV": 0.12, "onset_of_direct_absorption_at_10_per_μm_eV": 6.3, "direct_absorption_at_589_nm_per_μm": 0, "efficiency_of_an_ideal_solar_cell_0.5_μm_thick_by_direct_absorption_percent": 0.0}, "ground_state": {"method": "r²SCAN", "program": "dft", "energy_above_hull_meV_per_atom": 0, "magnetic_order": "none"}, "notes_on_the_results": {"notes": ["Every transition is moved up by 1.26 eV, which makes the least direct gap 5.28 eV, as in HSE06. That is also its band gap, to within 0.02 eV.", "The transition across r²SCAN's least direct gap, at a point near k = (0.5, 0.07, 0), is forbidden or nearly so: its Kane energy 2|p|²/m is under 0.01 eV. The first transition at that point whose mean Kane energy is 1 eV or more lies 1.11 eV higher.", "Some polarisation reaches 1 per μm at 5.35 eV, and each has done so by 5.83 eV. But they don't all reach it at once until 6.28 eV.", "Up to 12 eV, the mean ε₂, smoothed by 0.1 eV, has peaks of 5.9 at 6.5 eV, 2.4 at 9.6 eV and 5.4 at 11.5 eV."]}, "run_times": {"this_property": ["HSE06 single point with band energies (36 atoms, 12 k-points, bands at 8 k-points): 40 s on 16 vCPUs (AMD EPYC).", "r²SCAN single point with independent-particle optics (36 atoms, 32 k-points, 16-point k-mesh for the optics, 272 bands, k·p interpolation between the k-points): 40 s on 16 vCPUs (AMD EPYC).", "r²SCAN single point with independent-particle optics (36 atoms, 32 k-points, 1 k-point for the optics, 82 empty bands): 21 s on 16 vCPUs (AMD EPYC).", "Together these used 27 vCPU-minutes."]}}